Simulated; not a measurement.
{"formula": "Ra2In2O5", "space_group": "Ima2", "property": "point defect", "of": {"defect": "In on Ra's site"}, "method": {"name": "HSE06 supercell at one k-point, with the atoms held where r²SCAN left them after a search in PBEsol, and corrected for its size", "program": "VASP 6.6.1, with our DFT code for the band gap and the permittivities, and pydefect 0.10.1 for the correction", "known_error": "This sort of defect wasn't checked systematically, but donors' levels deeper than 0.1 eV were 0.3 eV from measured ones on average, and anion vacancies' 0.5 eV."}, "notes": ["Charges from +1 to −1 were calculated, in a supercell of 72 atoms whose images lie 9.5 Å apart. There, at one mean-value k-point, away from Γ, VASP relaxed eleven defect structures with PBEsol, and then, with r²SCAN, the best at each charge that the defect held. A relaxation stops, often at its first step in the second functional, once it is predicted to gain under 4 meV more in the first or 8 meV in the second, and that gain is counted. One that runs out of steps may have up to 50 meV left. The size correction (after Kumagai and Oba) uses a static permittivity of 13.5 to 16.4 by axis.", "Only the nearest neighbours are listed, so longer bonds may be left out.", "A shallow level's depth isn't the hybrid's own, since the model takes its mass and permittivity from the study in r²SCAN.", "The remaining notes are on the crystal's structure and ground state.", "Nearly all the compounds of Ra from which the hull is built are copies of like elements' compounds, so a missing competing phase is likelier than usual.", "The gap of an oxide of Zn, Cd, In or tetravalent Sn in r²SCAN is often half the real one."], "caution": "Some of these results are doubtful; see the notes after them.", "structure": {"cell": {"a": 16.945, "b": 6.203, "c": 6.092}, "sites": [["Ra", "8c", 0.1112, 0.0101, 0], ["In", "4a", 0, 0, 0.4961], ["In", "4b", 0.25, 0.5599, 0.0163], ["O", "4b", 0.25, 0.6521, 0.3433], ["O", "8c", 0.0064, 0.7459, 0.2497], ["O", "8c", 0.1366, 0.0491, 0.4784]], "relaxed_in": "r²SCAN", "starting_structure": "a guess, made by putting other elements into another crystal's structure, with its cell estimated from like compounds, by learned potentials and a fit to DFT's volumes"}, "values": {"host_band_gap_eV": 1.89, "stable_charges": [1, 0], "transition_levels": [{"charges": "+1/0", "above_valence_band_eV": 1.87, "below_conduction_band_eV": 0.01, "kind": "shallow donor"}]}, "ground_state": {"method": "r²SCAN", "program": "our DFT code", "energy_above_hull_meV_per_atom": 10, "magnetic_order": "none"}, "notes_on_the_results": {"notes": ["VASP then ran HSE06 on two of the defect's structures and on the perfect cell, with the atoms held. Those are the states that were stable in r²SCAN or might become so, and the hybrid hasn't tested any other charge. The valence-band top is the perfect cell's highest level, moved by r²SCAN's step from its k-point to the true top, and the gap of 1.9 eV is HSE06's by our DFT code. These values leave out spin–orbit coupling, which hardly changes the ground state's gap.", "As the Fermi level rises through the gap, the defect's charge goes from +1 to 0. (+1/0) is shallow: no deeper state of its electron was found, and a hydrogen-like model with a calculated band mass of 0.23 free-electron masses binds it by roughly 0.015 eV. No negative state was found to be stable in the gap.", "Counting from the valence-band top, the study from r²SCAN's energies, in the same gap, has (+1/0) shallow, about 0.015 eV from the conduction-band bottom by a hydrogen-like model.", "At a charge of +1, it has 6 O at 2.21 to 2.36 Å, where Ra had 8 O at 2.73 to 3.22 Å (of which 2 O are now 3.32 to 3.74 Å away), and lies 0.5 Å off the site, and one O atom has moved 0.9 Å towards the defect's site.", "In HSE06 some of the charge is in a band at a charge of 0, so that state is left out.", "At a charge of −1 the extra electrons spread widely from each of the search's usual starting structures that settled in PBEsol, whose conduction band lies too low. So four distorted starting structures were relaxed again at a k-point where that band lies 0.81 eV higher. The lowest structure that kept those electrons localised was relaxed in r²SCAN at the usual k-point, and kept them there too.", "These further numbers aren't settled. A state at a charge of 0 isn't counted, since some of the charge is in a band. If it is counted, then by HSE06's own states, at +1 and 0, (+1/0) lies 0.66 eV inside the conduction band. The energy of so spread an electron depends on the cell. At its one k-point, the perfect crystal's lowest empty level lies 0.82 eV above the conduction-band bottom, and the electron gains up to 0.10 eV by exchange with itself."]}, "run_times": {"this_property": ["Our DFT code, r²SCAN single point (18 atoms, 32 k-points): 44 s on 4 vCPUs (Intel Xeon).", "Our DFT code, HSE06 single point with band energies (18 atoms, 32 k-points, bands at 1 k-point): 2.8 min on 32 vCPUs (Intel Xeon).", "Our DFT code, r²SCAN single point with band energies (18 atoms, 64 k-points, bands at 4 k-points): 84 s on 4 vCPUs (Intel Xeon).", "Our DFT code, r²SCAN DFPT Γ-point phonons, permittivity and Born charges with their ground state (18 atoms, 75 k-points, 192-point k-mesh for the field's response in a reduced basis): 44 min on 16 vCPUs (Intel Xeon).", "pydefect, finite-size charge corrections, 12 runs: 2 to 3 s each on 4 vCPUs, summing to 33 s.", "Its runs, timed or not, include those on the perfect crystal, and the semilocal search for the defect's structures."]}}